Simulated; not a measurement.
{"step": "Mo(acac)2* → Mo(acac)* + acac*", "abbreviations": {"acac": "acetylacetonate, C5H7O2"}, "face": "Mo(321)", "about": "Part of a network of reactions for the thermal atomic layer deposition of Mo on itself. The slab was cut from the crystal at rev-vdW-DF2's lattice (a = 3.149 Å), and is 8.2 Å thick, with its lowest 45% of atoms held. It has narrow (110) terraces, between close-packed steps. In rev-vdW-DF2's tests of this slab with Cl, CO and an adatom, a finer k-mesh than the energies' moved an energy of adsorption by up to 0.02 eV (0.9%), a wider cell (where the site was the same) by 0.010 eV (0.5%), and more held layers by 0.007 eV (0.4%), where the percentages are of those energies' mean size.", "method": "Plane-wave PAW DFT in our DFT code. rev-vdW-DF2 made the structures and vibrations, from starts that learned potentials proposed, and r²SCAN+rVV10, optB88-vdW and RPBE are single points on those structures. optB88-vdW is close kin to rev-vdW-DF2, so their agreement shows little, and RPBE has no dispersion, so it binds large fragments too weakly. A star marks what is adsorbed. Each fragment is alone in its cell on a clean face, where a film that grows is crowded and rough. Energies are electronic, with no zero-point energy unless they say so. The slab is Mo99, with its lowest 45 atoms held, in a cell of 1.67 nm² by 25 Å, with a dipole correction. Its k-mesh is 2×2 shifted for structures and 2×2 shifted for energies, which are extrapolated from a Gaussian smearing of 0.2 eV. Each energy had a search for lower electronic states. rev-vdW-DF2's also tested for a magnet, and the other methods have spin only where it found one. Wavenumbers are with the slab held still, so by the reduced mass the stretch of a bond to one of its atoms is too low, by up to about half where that atom is much the lighter. Reactants and products are each at their lowest found, and apart, from runs that aren't among those timed here. Atoms count as bonded within 1.22 times the sum of their covalent radii plus 0.1 Å, and hollows of different stacking aren't told apart.", "search": "The learned potential PET-MAD began 32 scans, and refined the lowest. Another learned potential climbed from 32 copies of the lowest tops. DFT tried 3 of the lowest paths, and a lower one may exist. Moves between sites and conformers are taken to be faster than the step. One calculator jumped between all these structures, which is the likely cause of any warning on its trajectory's energy.", "known_errors": ["Against 15 barriers of small molecules on Ru, Rh, Ir and NiAl, derived from measurements (three are those of functionals that match molecular beams, one of them RPBE), the mean absolute error was 0.41 eV (46% of the mean size) in rev-vdW-DF2, 0.50 (55%) in r²SCAN+rVV10, 0.35 (39%) in optB88-vdW and 0.16 (18%) in RPBE. On average rev-vdW-DF2 put the 7 from the gas 0.56 eV (77%) too low, the 5 splittings on the surface 0.29 eV (31%) too low and the 3 recombinations 0.28 eV (22%) too high. In rev-vdW-DF2, 29 differences between them of over 0.2 eV (0.87 on average) were 58% off, and 86% had the right sign. So rev-vdW-DF2 missed our pass mark (0.2 eV and 25%, with differences under 50% off and 85% right in sign). RPBE met it. Trends between faces are barely tested. No measured case had a halogen, a precursor or a large ligand, or was on Mo or a silicide.", "In all 26 whole reactions that were checked against tabulated enthalpies (of metal halides, carbonyls and RuO₄), all four methods put the way from the gaseous precursor to the film too far uphill, by a mean 1.6 to 1.9 eV a molecule (47% to 57% of the mean size). Their spread doesn't show this error, and how it's shared among the steps is unknown.", "A random 162 steps were searched again on PET-MAD alone, about three times as hard and from another seed. In rev-vdW-DF2 its top was over 0.1 eV lower (about 14% of a typical barrier) in 24, and that much higher in 11. Only 10 of the lower ones were converged saddles that lead to the products, and those were at most 0.5 eV lower.", "As a test of the program alone, VASP made r²SCAN+rVV10 single points on the same structures for 1099 steps of smaller fragments without spin. Its barriers differed from our DFT code's by a mean 0.004 eV (0.6% of their mean size), and by at most 0.03."], "outcome": "The top is a saddle that was converged on DFT's forces, with a negative curvature along its mode. DFT relaxations from its two sides gave the structures before and after it. Those could stop at 0.05 eV/Å, so either may be a shelf and no true minimum.", "reaction_energy_eV": {"rev-vdW-DF2": -0.41, "r²SCAN+rVV10": -0.48, "optB88-vdW": -0.31, "RPBE": -0.44, "range": "0.17 eV, 41% of their mean size (0.17 eV without RPBE)", "signs": "agree"}, "in_rev-vdW-DF2": {"apart": {"Mo(acac)2*": "Mo to 6 Mo; C to 1 Mo (×5); O to 2 Mo (×2); O to 1 Mo; O to 3 Mo", "Mo(acac)*": "Mo to 6 Mo; C to 1 Mo (×2); O to 3 Mo (×2)", "acac*": "C to 1 Mo; O to 2 Mo (×2); C to 2 Mo (×2)"}, "along_the_path": {"before": {"eV_against_the_top_on_the_structures_mesh": -0.29, "parting_Mo1–C8_Å": 2.35, "bonded": "Mo to 6 Mo; C to 1 Mo (×4); O to 3 Mo; O to 2 Mo; C to 2 Mo; O to 1 Mo"}, "top": {"eV_against_the_top_on_the_structures_mesh": 0.0, "parting_Mo1–C8_Å": 2.74, "bonded": "Mo to 6 Mo; O to 2 Mo (×2); C to 2 Mo; O to 1 Mo; C to 1 Mo (×3)"}, "after": {"eV_against_the_top_on_the_structures_mesh": -0.32, "parting_Mo1–C8_Å": 5.31, "bonded": "Mo to 6 Mo; O to 2 Mo (×2); C to 2 Mo; O to 1 Mo; C to 1 Mo (×2)"}}, "at_the_top": {"bonds_to_the_slab_Å": {"Mo1–Mo(s)": [2.52, 2.66, 2.88, 2.88, 3.1, 3.21], "O7–Mo(s)": [2.17, 2.17], "O15–Mo(s)": [2.16, 2.19], "C20–Mo(s)": [2.32, 2.55], "O21–Mo(s)": [2.12], "C22–Mo(s)": [2.28], "C24–Mo(s)": [2.57], "C25–Mo(s)": [2.64]}, "own_bonds_Å": {"C2–C6": 1.5, "C6–O7": 1.33, "C6–C8": 1.41, "C8–C10": 1.41, "C10–C11": 1.49, "C10–O15": 1.33, "C16–C20": 1.52, "Mo1–O21": 2.38, "C20–O21": 1.4, "C20–C22": 1.46, "C22–C24": 1.41, "C24–C25": 1.5, "Mo1–O29": 2.03, "C24–O29": 1.33}, "bader_charge_e": -1.76, "bader_charges_e": {"Mo1": 0.67, "C2": 0.02, "C6": 0.56, "O7": -1.18, "C8": -0.09, "C10": 0.61, "C11": 0.02, "O15": -1.18, "C16": 0.02, "C20": 0.29, "O21": -1.06, "C22": -0.18, "C24": 0.56, "C25": -0.06, "O29": -1.12}, "work_function_eV": {"clean": 4.46, "with_it": 3.68}, "d_band_centre_of_the_bonded_atoms_when_clean_eV": -0.18, "largest_move_of_a_slab_atom_Å": 0.24, "structure_Å": "Mo1 0.00 0.00 0.85; C2 -3.20 0.20 2.91; H3 -2.51 -0.58 3.26; H4 -3.89 -0.24 2.17; H5 -3.80 0.56 3.76; C6 -2.45 1.34 2.31; O7 -3.15 2.21 1.57; C8 -1.13 1.66 2.72; H9 -0.69 0.98 3.45; C10 -0.40 2.84 2.47; C11 0.90 3.11 3.14; H12 1.21 2.27 3.78; H13 1.69 3.29 2.38; H14 0.82 4.03 3.74; O15 -0.86 3.82 1.70; C16 0.43 -4.07 2.88; H17 -0.44 -4.62 2.48; H18 0.24 -3.89 3.96; H19 1.31 -4.72 2.78; C20 0.64 -2.75 2.17; O21 -0.53 -2.01 1.99; C22 1.94 -2.13 2.41; H23 2.74 -2.82 2.68; C24 2.23 -0.75 2.37; C25 3.62 -0.23 2.59; H26 3.84 0.63 1.89; H27 4.39 -1.02 2.52; H28 3.72 0.24 3.58; O29 1.27 0.16 2.43; Mo(s) -0.63 -1.12 -1.48; Mo(s) 1.77 0.26 -1.41; Mo(s) -2.61 0.49 -0.74; Mo(s) -0.29 1.90 -0.78; Mo(s) -0.49 -3.10 0.17; Mo(s) 1.97 -1.98 0.13; Mo(s) -4.68 2.12 0.04; Mo(s) -2.27 3.53 0.09; Mo(s) 0.14 4.86 0.05; Mo(s) 4.36 -0.50 0.07"}}, "notes": ["Whatever has over nine atoms other than H is in a wider cell than the rest. Each energy is taken against its own cell's clean slab."], "run_times": ["a search for a fragment's poses with the learned potential PET-MAD (128 atoms): 1,627 s on 16 vCPUs (AMD EPYC).", "a search for a step's saddles with the learned potential PET-MAD (128 atoms): 2,946 s on 16 vCPUs (AMD EPYC).", "rev-vdW-DF2 search for a saddle and its ends in our DFT code, with the learned potential PET-MAD choosing the steps, 2 runs (128 atoms): 1,186 to 1,973 s each on 16 vCPUs (AMD EPYC).", "rev-vdW-DF2 relaxation of a slab in our DFT code (99 atoms): 82 s on 16 vCPUs (AMD EPYC).", "rev-vdW-DF2 single point on a slab in our DFT code, with a search for lower electronic states, 3 runs (99 to 128 atoms): 57 to 800 s each on 16 vCPUs (AMD EPYC).", "r²SCAN+rVV10 single point on a slab in our DFT code, with a search for lower electronic states, 2 runs (99 to 128 atoms): 197 to 330 s each on 16 vCPUs (AMD EPYC).", "optB88-vdW single point on a slab in our DFT code, with a search for lower electronic states, 2 runs (99 to 128 atoms): 90 to 109 s each on 16 vCPUs (AMD EPYC, Intel Xeon).", "RPBE single point on a slab in our DFT code, with a search for lower electronic states, 2 runs (99 to 128 atoms): 51 to 52 s each on 16 vCPUs (AMD EPYC).", "searches for saddles and their ends with a learned potential, and not DFT (128 atoms): 40 s on one shared H100.", "rev-vdW-DF2 force constants of an adsorbate by finite differences in our DFT code, 5 runs (128 atoms): 1,245 to 3,707 s each on 16 vCPUs (AMD EPYC, Intel Xeon)."]}